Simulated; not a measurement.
{"step": "Al(acac)I* → Al(acac)* + I*", "abbreviations": {"acac": "acetylacetonate, C5H7O2"}, "face": "IrAl(110)", "about": "Part of a network of reactions for the thermal atomic layer deposition of IrAl on itself. The slab was cut from the crystal at rev-vdW-DF2's lattice (a = 3.006 Å), and is 6.5 Å thick, with its lowest 50% of atoms held and Al and Ir outermost. In rev-vdW-DF2 it had the lowest surface energy, by only 1 to 3%, of 8 endings of 5 low-index faces that aren't polar, each in its smallest cell, at chemical potentials midway between those of the film's equilibria with its two neighbouring solids. In rev-vdW-DF2's tests of this slab with Cl, CO and an adatom, a finer k-mesh than the energies' moved an energy of adsorption by up to 0.04 eV (2.2%), a wider cell (where the site was the same) by 0.02 eV (1.0%), and more held layers by 0.08 eV (4.1%), where the percentages are of those energies' mean size.", "method": "Plane-wave PAW DFT in our DFT code. rev-vdW-DF2 made the structures and vibrations, from starts that learned potentials proposed, and r²SCAN+rVV10, optB88-vdW and RPBE are single points on those structures. optB88-vdW is close kin to rev-vdW-DF2, so their agreement shows little, and RPBE has no dispersion, so it binds large fragments too weakly. A star marks what is adsorbed. Each fragment is alone in its cell on a clean face, where a film that grows is crowded and rough. Energies are electronic, with no zero-point energy unless they say so. The slab is Al32Ir32, with its lowest 32 atoms held, in a cell of 1.02 nm² by 27.5 Å, with a dipole correction. Its k-mesh is 2×2 shifted for structures and 3×3 for energies, which are extrapolated from a Gaussian smearing of 0.2 eV. Each energy had a search for lower electronic states. rev-vdW-DF2's also tested for a magnet, and the other methods have spin only where it found one. Wavenumbers are with the slab held still, so by the reduced mass the stretch of a bond to one of its atoms is too low, by up to about half where that atom is much the lighter. Reactants and products are each at their lowest found, and apart, from runs that aren't among those timed here. Atoms count as bonded within 1.22 times the sum of their covalent radii plus 0.1 Å, and hollows of different stacking aren't told apart.", "search": "The learned potential PET-MAD began 18 scans and 40 guesses with the bonds half made, and refined the lowest, which it also tried at 24 other places. Another learned potential climbed from 32 copies of the lowest tops. DFT tried 3 of the lowest paths, and a lower one may exist. Moves between sites and conformers are taken to be faster than the step. One calculator jumped between all these structures, which is the likely cause of any warning on its trajectory's energy.", "known_errors": ["Against 15 barriers of small molecules on Ru, Rh, Ir and NiAl, derived from measurements (three are those of functionals that match molecular beams, one of them RPBE), the mean absolute error was 0.41 eV (46% of the mean size) in rev-vdW-DF2, 0.50 (55%) in r²SCAN+rVV10, 0.35 (39%) in optB88-vdW and 0.16 (18%) in RPBE. On average rev-vdW-DF2 put the 7 from the gas 0.56 eV (77%) too low, the 5 splittings on the surface 0.29 eV (31%) too low and the 3 recombinations 0.28 eV (22%) too high. In rev-vdW-DF2, 29 differences between them of over 0.2 eV (0.87 on average) were 58% off, and 86% had the right sign. So rev-vdW-DF2 missed our pass mark (0.2 eV and 25%, with differences under 50% off and 85% right in sign). RPBE met it. Trends between faces are barely tested. No measured case had a halogen, a precursor or a large ligand, or was on Mo or a silicide.", "In all 26 whole reactions that were checked against tabulated enthalpies (of metal halides, carbonyls and RuO₄), all four methods put the way from the gaseous precursor to the film too far uphill, by a mean 1.6 to 1.9 eV a molecule (47% to 57% of the mean size). Their spread doesn't show this error, and how it's shared among the steps is unknown.", "A random 162 steps were searched again on PET-MAD alone, about three times as hard and from another seed. In rev-vdW-DF2 its top was over 0.1 eV lower (about 14% of a typical barrier) in 24, and that much higher in 11. Only 10 of the lower ones were converged saddles that lead to the products, and those were at most 0.5 eV lower.", "As a test of the program alone, VASP made r²SCAN+rVV10 single points on the same structures for 1099 steps of smaller fragments without spin. Its barriers differed from our DFT code's by a mean 0.004 eV (0.6% of their mean size), and by at most 0.03."], "outcome": "The top is a saddle that was converged on DFT's forces, with a negative curvature along its mode. DFT relaxations from its two sides gave the structures before and after it. Those could stop at 0.05 eV/Å, so either may be a shelf and no true minimum. It's the highest point of a path of several stages, not all of which DFT followed. This stage only stretches the bond past its limit, and the step then ends over a later saddle, 0.20 eV lower in rev-vdW-DF2.", "top_above_the_reactants_eV": {"rev-vdW-DF2": 0.16, "r²SCAN+rVV10": 0.16, "optB88-vdW": 0.15, "RPBE": -0.56, "range": "0.72 eV, 280% of their mean size (0.01 eV without RPBE)"}, "reaction_energy_eV": {"rev-vdW-DF2": -0.29, "r²SCAN+rVV10": -0.33, "optB88-vdW": -0.24, "RPBE": -1.14, "range": "0.90 eV, 180% of their mean size (0.09 eV without RPBE)", "signs": "agree"}, "rates": {"about": "By transition-state theory, at kT/h over the highest in free energy of the top and the two sides, with no tunnelling, diffusion or count of equivalent paths. Where two fragments meet, a constant is per site, and is to be multiplied by both coverages. The adsorbate's atoms vibrate harmonically on a rigid slab, with imaginary modes and those under 50 cm⁻¹ raised to that, which understates the entropy of what is loosely bound.", "°C": [200, 300, 400], "forward": {"rev-vdW-DF2_zero_point_change_to_the_top_eV": 0.01, "rev-vdW-DF2_prefactor_over_the_top_at_300_°C_per_s": "1.2e+14", "log10_rate_constant_per_s": {"rev-vdW-DF2": [12.2, 12.6, 12.9], "r²SCAN+rVV10": [12.2, 12.6, 12.9], "optB88-vdW": [12.3, 12.6, 12.9], "RPBE": [13.0, 13.1, 13.1], "range": [0.8, 0.5, 0.2], "range_without_RPBE": [0.1, 0.0, 0.0]}}, "backward": {"rev-vdW-DF2_zero_point_change_to_the_top_eV": -0.01, "rev-vdW-DF2_prefactor_over_the_top_at_300_°C_per_s": "1.0e+12", "log10_rate_constant_per_s": {"rev-vdW-DF2": [7.3, 8.1, 8.7], "r²SCAN+rVV10": [6.9, 7.8, 8.4], "optB88-vdW": [7.9, 8.6, 9.1], "RPBE": [-1.0, 1.1, 2.6], "range": [8.9, 7.5, 6.5], "range_without_RPBE": [1.0, 0.8, 0.7]}}}, "in_rev-vdW-DF2": {"apart": {"Al(acac)I*": "Al to 1 Al and 1 Ir; C to 1 Al; C to 1 Ir; O to 1 Al; I to 1 Ir", "Al(acac)*": "Al to 2 Al and 2 Ir", "I*": "I to 1 Al and 2 Ir"}, "along_the_path": {"before": {"eV_against_the_top_on_the_structures_mesh": -0.25, "parting_Al1–I16_Å": 2.71, "bonded": "Al to 1 Ir; I to 1 Ir"}, "top": {"eV_against_the_top_on_the_structures_mesh": 0.0, "parting_Al1–I16_Å": 2.92, "bonded": "Al to 2 Al and 2 Ir; I to 1 Al and 1 Ir"}, "after": {"eV_against_the_top_on_the_structures_mesh": -0.22, "parting_Al1–I16_Å": 3.55, "bonded": "Al to 2 Al and 2 Ir; I to 2 Al and 2 Ir"}}, "at_the_top": {"bonds_to_the_slab_Å": {"Al1–Ir(s)": [2.42, 2.67], "Al1–Al(s)": [2.89, 3.07], "I16–Ir(s)": [2.81], "I16–Al(s)": [3.17]}, "own_bonds_Å": {"C2–C6": 1.5, "Al1–O7": 1.82, "C6–O7": 1.3, "C6–C8": 1.4, "C8–C10": 1.4, "C10–C11": 1.49, "Al1–O15": 1.84, "C10–O15": 1.3, "Al1–I16": 2.92}, "bader_charge_e": 0.88, "bader_charges_e": {"Al1": 2.22, "C2": 0.02, "C6": 0.72, "O7": -1.31, "C8": -0.05, "C10": 0.71, "C11": 0.0, "O15": -1.32, "I16": -0.38}, "work_function_eV": {"clean": 5.22, "with_it": 3.77}, "d_band_centre_of_the_bonded_atoms_when_clean_eV": -1.69, "largest_move_of_a_slab_atom_Å": 0.18, "wavenumbers_cm-1": "23i 30 31 35 57 91 105 109 117 152 170 172 184 243 267 369 382 409 527 534 613 637 691 785 934 936 999 1008 1013 1018 1172 1281 1335 1345 1356 1399 1415 1423 1427 1509 1522 2848 2940 2984 3004 3054 3056 3121", "structure_Å": "Al1 0.00 0.00 1.90; C2 -0.42 -2.67 4.92; H3 0.57 -2.62 5.39; H4 -1.19 -2.84 5.68; H5 -0.40 -3.52 4.23; C6 -0.67 -1.43 4.13; O7 0.30 -1.08 3.34; C8 -1.88 -0.73 4.23; H9 -2.64 -1.11 4.91; C10 -2.14 0.48 3.56; C11 -3.41 1.23 3.74; H12 -3.96 1.20 2.78; H13 -4.04 0.82 4.54; H14 -3.19 2.29 3.93; O15 -1.30 1.00 2.72; I16 2.05 1.99 2.50; Al(s) 2.03 -1.16 -0.09; Al(s) -1.56 1.39 -0.09; Ir(s) 1.11 1.40 -0.08; Ir(s) -0.61 -1.10 -0.17; Al(s) 3.78 1.33 -0.06"}}, "notes": ["In RPBE the top lies below the reactants or the products, so the barrier is only the rise to the higher of those."], "run_times": ["a search for a fragment's poses with the learned potential PET-MAD (80 atoms): 614 s on 16 vCPUs (AMD EPYC).", "a search for a step's saddles with the learned potential PET-MAD (80 atoms): 977 s on 16 vCPUs (Intel Xeon).", "rev-vdW-DF2 search for a saddle and its ends in our DFT code, with the learned potential PET-MAD choosing the steps, 6 runs (80 atoms): 314 to 3,058 s each on 16 vCPUs (AMD EPYC, Intel Xeon).", "rev-vdW-DF2 relaxation of a slab in our DFT code (64 atoms): 18 s on 16 vCPUs (AMD EPYC).", "rev-vdW-DF2 single point on a slab in our DFT code, with a search for lower electronic states, 3 runs (64 to 80 atoms): 29 to 345 s each on 16 vCPUs (AMD EPYC, Intel Xeon).", "r²SCAN+rVV10 single point on a slab in our DFT code, with a search for lower electronic states, 2 runs (64 to 80 atoms): 106 to 300 s each on 16 vCPUs (AMD EPYC, Intel Xeon).", "optB88-vdW single point on a slab in our DFT code, with a search for lower electronic states, 2 runs (64 to 80 atoms): 46 to 95 s each on 16 vCPUs (AMD EPYC, Intel Xeon).", "RPBE single point on a slab in our DFT code, with a search for lower electronic states, 2 runs (64 to 80 atoms): 31 to 41 s each on 16 vCPUs (AMD EPYC).", "searches for saddles and their ends with a learned potential, and not DFT (80 atoms): 10 s on one shared H100.", "rev-vdW-DF2 force constants of an adsorbate by finite differences in our DFT code, 3 runs (80 atoms): 334 to 2,407 s each on 16 vCPUs (AMD EPYC, Intel Xeon)."]}